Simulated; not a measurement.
{"formula": "In2S3", "space_group": "Fddd", "property": "elastic stiffness", "method": {"name": "r²SCAN, from the stresses under strains of about 1% with the atoms relaxed, at 0 K", "program": "dft", "known_error": "In our tests of r²SCAN on semiconductors and insulators without moments, the bulk modulus was typically 6% from the measured one (167 crystals), and the shear modulus 4%, mostly too high (57)."}, "notes": ["The constants are the independent ones, in Voigt's notation, with x along a and y in the plane of a and b.", "The first three moduli are a polycrystal's, as Hill's means of Reuss's and Voigt's bounds, and they give the sound speeds and the Debye temperature. The hydrostatic bulk modulus is a single crystal's, in the limit of zero pressure. The minimum conductivity is Cahill's estimate of what vibrations alone would carry in the same solid fully disordered, at high temperature, and isn't the crystal's.", "An elastically stable crystal can still have unstable vibrations.", "The remaining notes are on the crystal's structure and ground state.", "The gap in r²SCAN is typically 20 to 30% too narrow, by our tests."], "values": {"bulk_modulus_GPa": 51.4, "shear_modulus_GPa": 30.6, "young_modulus_GPa": 76.6, "poisson_ratio": 0.25, "elastically_stable": true, "elastic_constants_GPa": {"C11": 94.3, "C12": 31.3, "C13": 27.5, "C22": 95.6, "C23": 28.0, "C33": 99.2, "C44": 28.6, "C55": 23.0, "C66": 35.9}, "density_g_per_cm3": 4.69, "hydrostatic_bulk_modulus_GPa": 51.4, "bulk_modulus_bounds_GPa": [51.4, 51.4], "shear_modulus_bounds_GPa": [30.2, 31.0], "universal_anisotropy_index": 0.14, "bulk_over_shear_modulus": 1.68, "young_moduli_along_x_y_z_GPa": [80.4, 81.3, 87.0], "linear_compressibilities_along_x_y_z_per_TPa": [6.6, 6.41, 6.44], "longitudinal_sound_speed_km_per_s": 4.43, "transverse_sound_speed_km_per_s": 2.55, "mean_sound_speed_km_per_s": 2.84, "debye_temperature_K": 297, "minimum_lattice_thermal_conductivity_W_per_m_K": 0.65}, "measured": ["Measured on In2S3 (I41/amd): bulk modulus 63 GPa (powder, high-pressure X-ray diffraction).", "Measured on In2S3 (I41/amd): bulk modulus 57 GPa (powder, 300 K, synchrotron X-ray diffraction in a diamond anvil cell).", "Measured on In2S3 (I41/amd): density 4.63 g/cm³.", "Measured on In2S3 (β, I41/amd): density 4.613 g/cm³ (single crystal)."], "structure": {"origin_choice": 2, "cell": {"a": 7.536, "b": 10.772, "c": 22.737}, "sites": [["In", "16g", 0.125, 0.125, 0.0464], ["In", "16g", 0.125, 0.125, 0.3747], ["S", "16e", 0.3744, 0.125, 0.125], ["S", "32h", 0.1191, 0.3634, 0.2052]], "relaxed_in": "r²SCAN", "starting_structure": "a calculated one from the Open Quantum Materials Database"}, "ground_state": {"method": "r²SCAN", "program": "dft", "energy_above_hull_meV_per_atom": 34, "magnetic_order": "none"}, "notes_on_the_results": {"notes": ["The remaining notes are on the crystal's structure and ground state.", "The crystal lies 34 meV per atom above another structure of this formula, a measured one (COD 4000813) in space group I4_1/amd."]}, "run_times": {"this_property": ["r²SCAN relaxation in a fixed cell for the elastic constants, 7 runs (20 atoms, 48 k-points): from 6 s (2 steps) to 45 s (5 steps) on 16 vCPUs, summing to 2.4 min."]}}